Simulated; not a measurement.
{"formula": "Nb2SiTe4", "space_group": "P2_1/c", "property": "point defect", "of": {"defect": "Se on Te's site", "site": ["Te", "4e", 0.1156, 0.733, 0.8808]}, "method": {"name": "HSE06 supercell at one k-point, with the atoms held where r²SCAN+rVV10 left them after a search in PBEsol, and corrected for its size", "program": "VASP 6.6.1, with our DFT code for the band gap and the permittivities, and pydefect 0.10.1 for the correction"}, "notes": ["VASP then ran HSE06 on one of the defect's structures and on the perfect cell, with the atoms held. Those are the states that were stable in r²SCAN or might become so, and the hybrid hasn't tested any other charge. The valence-band top is the perfect cell's highest level, moved by r²SCAN's step from its k-point to the true top, and the gap of 0.4 eV is HSE06's by our DFT code. These values leave out spin–orbit coupling, which hardly changes the ground state's gap.", "An electron that might trap itself beside it wasn't sought. Only the nearest neighbours are listed, so longer bonds may be left out."], "caution": "Some of these results are doubtful; see the notes after them.", "structure": {"cell": {"a": 6.36, "b": 7.924, "c": 15.003, "beta": 106.88}, "sites": [["Nb", "4e", 0.1466, 0.0367, 0.2497], ["Nb", "4e", 0.3536, 0.7124, 0.2501], ["Si", "4e", 0.2499, 0.1255, 0.7503], ["Te", "4e", 0.0631, 0.2347, 0.881], ["Te", "4e", 0.1156, 0.733, 0.8808], ["Te", "4e", 0.3845, 0.5176, 0.6188], ["Te", "4e", 0.4362, 0.017, 0.6193]], "relaxed_in": "r²SCAN+rVV10", "starting_structure": "a calculated one from the Materials Project"}, "values": {"host_band_gap_eV": 0.38, "stable_charges": [0], "transition_levels": []}, "ground_state": {"method": "r²SCAN+rVV10", "program": "our DFT code", "energy_above_hull_meV_per_atom": 0, "magnetic_order": "none"}, "notes_on_the_results": {"notes": ["Charges from +2 to −2 were calculated, in a supercell of 56 atoms whose images lie 10.2 Å apart. There, at one mean-value k-point, away from Γ, VASP relaxed 17 defect structures with PBEsol, and then, with r²SCAN+rVV10, the best at each charge that the defect held. A relaxation stops, often at its first step in the second functional, once it is predicted to gain under 4 meV more in the first or 8 meV in the second, and that gain is counted. One that runs out of steps may have up to 50 meV left. The size correction (after Kumagai and Oba) uses a static permittivity of 9 to 23 by axis, from our DFT code's perturbation theory with r²SCAN. That functional gives this crystal a direct gap of only 0.41 eV, so the permittivity is a rough one, from a coarse k-mesh that avoids the points of high symmetry. Of three sites it is on the one that is lowest at a charge of 0, by 0.00 and 0.01 eV in PBEsol. Its other charges were started only there, and on another site its levels may differ. Of the four sites that Te has, only three were calculated.", "The defect is neutral at every Fermi level, with no level found in the gap. No positive state was found to be stable in the gap. No negative state was found to be stable in the gap.", "Counting from the valence-band top, the study from r²SCAN+rVV10's energies, in the same gap, has no level in the gap.", "At a charge of 0, it has 1 Si at 2.54 Å and 3 Nb at 2.66 to 2.77 Å, where Te had 1 Si at 2.71 Å and 3 Nb at 2.84 to 2.95 Å.", "The remaining notes are on the crystal's structure and ground state.", "The ground state's band edges weren't searched for again with spin–orbit coupling, so its gap with that may be too wide.", "In r²SCAN+rVV10, a gap as narrow as this crystal's is often half the real one, or less."], "on_the_method": {"known_error": "This sort of defect wasn't checked systematically, but donors' levels deeper than 0.1 eV were 0.3 eV from measured ones on average, and anion vacancies' 0.5 eV."}}, "run_times": {"this_property": ["Our DFT code, r²SCAN single point (28 atoms, 18 k-points): 20 s on 4 vCPUs (AMD EPYC).", "Our DFT code, r²SCAN single point (28 atoms, 60 k-points): 23 s on 16 vCPUs (AMD EPYC).", "Our DFT code, r²SCAN single point with band energies, 2 runs (28 atoms, 36 k-points): 29 s (bands at 26 k-points) and 50 s (bands at 92 k-points) on 16 vCPUs (AMD EPYC).", "Our DFT code, HSE06 single point with band energies, 3 runs (28 atoms, 16 k-points): from 5.5 min (bands at 3 k-points) to 8.8 min (bands at 9 k-points) on 32 vCPUs (AMD EPYC), summing to 23 min.", "Our DFT code, HSE06 single point (28 atoms, 16 k-points): 3.8 min on 32 vCPUs (AMD EPYC).", "Our DFT code, r²SCAN single point with band energies (28 atoms, 30 k-points, bands at 4 k-points): 14 s on 16 vCPUs (AMD EPYC).", "Our DFT code, r²SCAN DFPT permittivity and Born charges with their ground state (28 atoms, 18 k-points): 17 min on 16 vCPUs (AMD EPYC).", "Our DFT code, r²SCAN DFPT Γ-point phonons with their ground state (28 atoms, 18 k-points): 2.8 h on 16 vCPUs (AMD EPYC).", "pydefect, finite-size charge corrections, 14 runs: 2 to 3 s each on 4 vCPUs (AMD EPYC), summing to 39 s.", "Its runs, timed or not, include those on the perfect crystal, and the semilocal search for the defect's structures."]}}